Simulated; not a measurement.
{"formula": "Sc2NpPuO8", "space_group": "Cmmm", "property": "refractive index and optical absorption", "method": {"name": "r²SCAN by independent particles, moved to HSE06's gap, without excitons, local fields, phonons or spin–orbit coupling", "program": "dft", "known_error": "We have no test on magnets, and in our tests on 54 other crystals with direct gaps over 1.2 eV, it missed the refractive index measured below the gap by 3% on average."}, "notes": ["Spin–orbit coupling, which is left out, splits a partly filled f shell, and may change the gap and this spectrum markedly.", "The onsets share the error of HSE06's gap. We have no test on such magnets, and in our tests on four magnetic dioxides of actinides HSE06 missed the measured gap by 0.3 eV on average.", "Coordinates of k are in the reciprocal axes of the conventional cell.", "The remaining notes are on the crystal's structure and ground state.", "A partly filled 5f shell has several states in r²SCAN, and a calculation can end in one that is up to 0.1 eV per atom above the lowest, with another gap and another ranking of the magnetic orders.", "The ground state's moments on neptunium and plutonium are the spins alone, without the orbital moments that spin–orbit coupling brings. The real moments on neptunium and plutonium, and their order, may be quite different, or they may vanish.", "r²SCAN puts the filled 5f levels of neptunium and plutonium too high and the empty ones too low, so the real gap may be much wider than r²SCAN's, as it was by 1.5 to 2 eV in our tests of three dioxides.", "r²SCAN can choose the wrong magnetic order, or give one to a crystal that really has none."], "caution": "Some of these results are doubtful; see the notes after them.", "values": {"refractive_index_at_long_wavelengths": 2.21, "electronic_permittivity": 4.88, "refractive_index_at_589_nm": 2.32, "refractive_index_at_589_nm_by_polarisation": {"along a": 2.32, "along b": 2.09, "along c": 2.53}, "birefringence_at_long_wavelengths": 0.316, "birefringence_at_589_nm": 0.434, "abbe_number": null, "onset_of_direct_absorption_at_1_per_μm_eV": 2.93, "onset_above_band_gap_eV": 0.23, "onset_of_direct_absorption_at_10_per_μm_eV": 3.15, "direct_absorption_at_589_nm_per_μm": 0, "efficiency_of_an_ideal_solar_cell_0.5_μm_thick_by_direct_absorption_percent": 4.6}, "structure": {"cell": {"a": 6.804, "b": 6.869, "c": 6.835}, "sites": [["Sc", "4k", 0, 0, 0.2554], ["Np", "2b", 0.5, 0, 0], ["Pu", "2c", 0.5, 0, 0.5], ["O", "4g", 0.2009, 0, 0], ["O", "4h", 0.1864, 0, 0.5], ["O", "8n", 0, 0.3052, 0.2349]], "relaxed_in": "r²SCAN", "starting_structure": "a calculated one from the Alexandria database"}, "ground_state": {"method": "r²SCAN", "program": "dft", "energy_above_hull_meV_per_atom": 68, "magnetic_order": "ferromagnetic", "kind_of_order_is_decided_in_this_method": false}, "notes_on_the_results": {"notes": ["Every transition is moved up by 1.77 eV, which makes the least direct gap 2.74 eV, as in HSE06. The band gap in HSE06 is 2.70 eV, and without phonons nothing is absorbed between the two.", "The transition across r²SCAN's least direct gap, at the zone-boundary point k = (0, 0, 0.5), is forbidden or nearly so: its Kane energy 2|p|²/m is under 0.01 eV. No transition at that point up to 3.0 eV higher has a mean Kane energy of 1 eV.", "Some polarisation reaches 1 per μm at 2.90 eV, and at 3.19 eV all of them do, a spread of 0.29 eV. By axis, it is first reached at 2.90 eV along a, 3.11 eV along b and 3.07 eV along c. In between, the strongest absorption falls back to 0.56 per μm, at 3.06 eV.", "Up to 10 eV, the mean ε₂, smoothed by 0.1 eV, has peaks of 4.1 at 3.3 eV, 5.1 at 6.4 eV and 5.9 at 8.6 eV.", "The mean index rises by 0.1200 from 656 to 486 nm, for an Abbe number of 11.0, which doesn't count, since the crystal absorbs at or near those wavelengths.", "Sunlight (AM1.5G) offers 4.0 mA/cm² above the band gap of 2.70 eV, of which a film 500 nm thick on a mirror, with no reflection at its front, absorbs 2.1. With only the radiative loss of a perfect absorber with that gap, a film's efficiency would be 4.6%. That is as uncertain as the absorption near the edge.", "The shift exceeds the gap that it corrects, so the strength of the absorption near the edge is uncertain. Where that absorption is strong, the index is uncertain too, even at long wavelengths. In a magnet one shift for all transitions is crude, and those within an ion's own shell, which colour many such crystals, are missing. With Np and Pu, spin–orbit coupling could lower the edge by anything from almost nothing to about 1.2 eV, and no value from this spectrum is corrected for that. If p, d or f levels of Np and Pu form a band edge, spin–orbit coupling mixes them, which can brighten a weak or forbidden transition, though not one that parity forbids, and can shrink the spread between polarisations. r²SCAN misplaces the f levels of Np and Pu, so the transitions from or to them are unreliable.", "The remaining notes are on the crystal's structure and ground state.", "The magnetic order is undecided, since the lowest states are too close to rank with confidence."]}, "run_times": {"this_property": ["HSE06 single point with band energies, 2 runs (12 atoms, 54 k-points, bands at 4 k-points, spin-polarised): 2.3 to 2.9 min each on 16 vCPUs (Intel Xeon).", "PBEsol+U single point, 2 runs (12 atoms, 3×3×3 k-mesh, spin-polarised): 19 to 44 s each on 4 vCPUs (Intel Xeon).", "PBEsol+U search for the lowest filling of the orbitals (12 atoms, 3×3×3 k-mesh, spin-polarised, light settings): 2.4 min on 4 vCPUs (Intel Xeon).", "r²SCAN single point with independent-particle optics, 2 runs (12 atoms, 72 k-points, spin-polarised): 97 s (1 k-point for the optics, 50 empty bands) and 13 min (70 empty bands, k·p interpolation between the k-points) on 4 vCPUs (Intel Xeon).", "Together these used 2.6 vCPU-hours."]}}